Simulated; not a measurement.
{"formula": "ScRuIrIn", "space_group": "Pmmm", "property": "Mössbauer parameters", "of": {"nucleus": "193Ir"}, "method": {"name": "r²SCAN", "program": "dft", "known_error": "These runs use's own PAW data, which differ from the ground state's."}, "notes": ["Spin–orbit coupling is left out, which can move the gradients at and beside Ir and In. In our tests it moved some heavy elements' by next to nothing, and Bi's in Bi₂Se₃ by over half.", "Where the asymmetry is near 1, the signs and Vzz's axis say little."], "structure": {"cell": {"a": 3.281, "b": 4.475, "c": 4.469}, "sites": [["Sc", "1a", 0, 0, 0], ["Ru", "1d", 0.5, 0, 0.5], ["Ir", "1f", 0.5, 0.5, 0], ["In", "1g", 0, 0.5, 0.5]], "relaxed_in": "r²SCAN", "starting_structure": "a calculated one from the Alexandria database"}, "values": {"sites": {"Ir": {"isomer_shift_mm_per_s": -0.29, "quadrupole_splitting_mm_per_s": -2.44, "Vzz_1e21_V_per_m2": -13.9, "asymmetry": 0.94, "Vzz_axis": "along c"}}}, "ground_state": {"method": "r²SCAN", "program": "dft", "energy_above_hull_meV_per_atom": 77, "magnetic_order": "none"}, "notes_on_the_results": {"notes": ["The parameters are for atoms at rest. Velocities are for the γ ray of 73 keV. The splitting has the sign of eQVzz, for the ground level's tabulated quadrupole moment Q of +751 mb (Stone, IAEA, INDC(NDS)-0833, 2021).", "By Löwdin's projections in the DFT code, Ir's d orbitals hold 8.19 electrons, and dxy + dx²−y² − (dxz + dyz)/2 − dz² is −0.02, with z along the axis of Vzz. These counts move charge from anions to cations, so they compare only between sites with like neighbours, and to about 0.03 electron. A positive imbalance makes Vzz more positive, but uneven p orbitals, which aren't counted, often outweigh it.", "The isomer shift is against Ir metal, from the density at the nucleus by a straight line that is fitted to the measured shifts of 7 sites. So few sites make the known error itself unsure, and five of them are complex ions, which we calculated in salts of our own choice."]}, "run_times": {"this_property": ["r²SCAN single point with electric field gradients (4 atoms, 14,904 k-points): 2.3 min on 4 vCPUs (Intel Xeon).", "r²SCAN single point with electric field gradients on a coarser k-mesh as a check (4 atoms, 5,746 k-points): 32 s on 4 vCPUs (Intel Xeon).", "r²SCAN single point (4 atoms, 3,146 k-points): 55 s on 4 vCPUs (Intel Xeon).", "Together these used 15 vCPU-minutes."]}}